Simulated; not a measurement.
{"material": "amorphous Si₃₄Ge₃₃Se₃₃", "nominal_atomic_percent": {"Ge": 33.0, "Se": 33.0, "Si": 34.0}, "how_its_cells_were_made": "A learned potential (a NEP) cooled 6 melts of about 100 atoms (starting temperature 1200 K) at 0.7 K/ps, under 0.3 GPa, and another, PET-MAD, annealed them. VASP, in r²SCAN+rVV10 without spin, then relaxed each glass's atoms and volume at 0 K. The melts were cooled under a load, which was chosen to bring six trial glasses near their measured densities. So fast a quench leaves more disorder than a real glass has, and the composition may really crystallise or unmix.", "cell": "Number 6 of 6. One cell's values scatter about the glass's.", "atoms_in_the_cell": {"Ge": 33, "Se": 33, "Si": 34}, "structure": {"method": "A learned potential's quench, last relaxed in r²SCAN+rVV10 by our DFT code.", "cubic_cell_side_angstrom": 13.537, "positions_angstrom": {"Ge": [[12.08, 1.38, 10.46], [0.4, 7.38, 1.85], [6.28, 12.09, 10.16], [12.66, 0.92, 12.77], [5.04, 10.47, 11.84], [8.76, 0.33, 7.89], [2.5, 3.4, 5.73], [11.39, 12.34, 2.18], [7.05, 2.67, 2.08], [11.36, 1.55, 4.75], [13.18, 8.27, 5.4], [8.5, 11.69, 9.06], [11.09, 5.63, 3.75], [9.71, 7.34, 7.72], [9.57, 4.94, 8.65], [4.21, 13.29, 0.07], [4.87, 10.57, 2.9], [0.04, 5.37, 3.26], [1.44, 3.24, 3.33], [6.64, 12.29, 2.53], [1.12, 0.47, 0.55], [10.82, 7.55, 5.36], [2.35, 2.68, 0.98], [1.87, 11.6, 5.32], [10.98, 12.75, 13.38], [11.2, 3.48, 7.53], [9.68, 1.76, 11.19], [12.18, 11.33, 8.34], [6.81, 12.43, 0.05], [4.33, 2.2, 12.94], [2.81, 10.52, 1.42], [11.27, 9.95, 2.43], [8.86, 0.29, 13.07]], "Se": [[12.29, 7.12, 0.09], [1.62, 4.71, 13.3], [2.06, 8.04, 12.12], [3.52, 1.14, 5.43], [4.75, 4.39, 6.18], [3.97, 5.19, 2.62], [6.97, 0.1, 6.04], [0.68, 10.09, 8.7], [0.7, 6.11, 5.45], [5.6, 7.18, 13.11], [0.96, 4.76, 9.35], [5.5, 0.94, 2.66], [4.6, 12.07, 8.38], [6.09, 7.52, 4.91], [7.42, 4.12, 9.26], [2.66, 2.0, 11.08], [12.09, 3.1, 0.18], [8.71, 6.81, 12.18], [11.15, 5.13, 10.69], [1.1, 0.84, 8.03], [6.12, 1.0, 10.57], [3.3, 8.68, 6.14], [7.95, 10.39, 12.54], [0.17, 10.96, 11.72], [9.24, 1.72, 1.62], [11.47, 11.23, 5.95], [4.78, 8.87, 9.92], [8.39, 3.66, 5.61], [10.75, 8.3, 9.72], [7.48, 8.16, 7.95], [4.12, 5.31, 10.31], [6.8, 3.82, 13.52], [3.23, 12.31, 11.42]], "Si": [[8.81, 5.05, 0.12], [9.05, 5.76, 2.39], [0.11, 1.29, 4.11], [13.35, 9.23, 3.22], [4.1, 7.31, 11.4], [10.68, 3.79, 5.18], [5.9, 8.37, 2.79], [7.51, 4.45, 3.63], [11.11, 9.08, 0.21], [1.82, 11.9, 13.18], [9.59, 9.03, 3.88], [1.23, 9.68, 6.54], [1.45, 0.33, 5.8], [8.24, 12.59, 4.34], [0.09, 13.1, 2.52], [9.22, 10.73, 5.41], [10.54, 10.57, 9.91], [8.16, 8.0, 2.28], [8.87, 8.58, 0.12], [10.88, 1.12, 7.07], [10.33, 3.71, 12.42], [11.48, 10.8, 12.16], [2.29, 4.2, 11.17], [2.42, 8.19, 0.84], [7.95, 1.89, 9.56], [5.47, 5.39, 4.33], [7.8, 10.31, 7.23], [5.84, 11.51, 6.63], [12.51, 0.15, 8.45], [4.39, 7.13, 1.48], [1.2, 11.11, 3.1], [4.09, 10.69, 5.21], [12.56, 3.6, 9.54], [9.95, 0.28, 3.35]]}}, "density": {"method": "The volume that VASP's r²SCAN+rVV10 gave after the learned potential's quench.", "known_error": "It was about 4% under the measured density in 32 chalcogenide glasses and films.", "g_per_cm3": 3.99}, "thermal_conductivity": {"method": "Calculated by the harmonic theory of Allen and Feldman, in r²SCAN+rVV10 without spin, by our plane-wave PAW DFT code. That relaxed the cell's atoms again at its volume, to 0.003 eV/Å, and found its force constants by perturbation theory, at 300 eV and Γ. They were interpolated to 4×4×4 wavevectors, with the long-ranged forces of the Born charges. A mode's diffusivity sums its couplings to the others by the heat flux, and we gave that sum's delta function a Gaussian's standard deviation of 0.61 meV, which is four spacings of the lower half of the modes. The modes have Bose–Einstein statistics, and the structure is frozen at every temperature. Anharmonicity, the long free paths of sound waves, any electrons' heat and a film's interfaces are left out.", "known_error": "It usually reads low, and it failed its check on changes. For about 35 chalcogenide glasses and films at room temperature, it gave a median of about 0.75 of the measured value, and 0.6 to 1.15 for eight in ten. Most bulk selenides read about 0.7, as did Ge₂Sb₂Te₅, the best-measured film, while one laboratory's films and two Te-rich glasses mostly read high. It followed the changes among bulk Ge–Ga–Se glasses, but among like tellurides it did worse than assuming none. Other temperatures are unchecked, and many such glasses soften or crystallise below 600 K.", "at_300_k_w_per_m_k": 0.246, "along_x_y_and_z_at_300_k_w_per_m_k": [0.253, 0.26, 0.224], "by_temperature_w_per_m_k": {"100 K": 0.201, "150 K": 0.225, "200 K": 0.236, "250 K": 0.242, "300 K": 0.246, "400 K": 0.25, "500 K": 0.252, "600 K": 0.253}}, "dielectric_response": {"method": "Perturbation theory in r²SCAN+rVV10 by our DFT code, on one shifted k-point, with the ions' part from the harmonic modes at Γ. One soft mode can dominate that part in a cell.", "known_error": "These weren't checked against measurements, and defect levels in a quenched cell's gap can inflate them. In 99 chalcogenide cells the electronic constant was a median 6% above that of a method in VASP, and the static one 9%. In this cell, the program warned that the k-points may be too few for this response.", "electronic_dielectric_constant": 12.4, "static_dielectric_constant": 15.8, "mean_born_charges_e": {"Ge": 0.6, "Se": -1.68, "Si": 1.05}}, "run_times": ["r²SCAN+rVV10 relaxation, perturbation theory with a field and Allen–Feldman sums in our DFT code (100 atoms): 631 s on 16 vCPUs (AMD EPYC)."]}